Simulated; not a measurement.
{"film": "amorphous Ga₂O₃", "defect": "one added H", "series": "Added H atoms in amorphous Ga₂O₃, from site to site", "method": "Plane-wave PAW DFT in our DFT code, at the one k-point (¼, ¼, ¼) and at the film's own fixed lattice. r²SCAN found the structures, with the middle of a smooth cutoff at 330 eV in the searches and then at 540 eV. HSE06, DD-PBE0 and HISS are single points at those structures, at 510 eV. DD-PBE0 has 1/ε∞ = 0.307 of exact exchange, by the film's calculated ε∞, and HISS is a double range-separated hybrid. An even number of electrons was relaxed without spin, and then tested for a lower magnetic state in r²SCAN, but in the hybrids only at saddles with a narrow gap. \"HSE06, relaxed\" is no single point, but has each structure converged again in HSE06. At each charge DFT relaxed starting structures about the site, and for a full shell that stayed there a learned potential proposed more. The lowest form at the site was taken, which needn't be the lowest in the cell. Where hops were searched, it then settled, step by step, into any lower minimum that it reaches with its electrons kept, either over less than 0.2 eV or, if that minimum is no hop away, by a way no higher than its lowest hop. Values are for the settled form unless they say otherwise. H was searched throughout one sphere, of radius 3.5 Å about an O, so its forms lie at different places. At +1 it's a hydroxyl. At −1 it was searched as H⁻ on metal, and separately as a hydroxyl beside two electrons that metals trap within 4.2 Å of the H, and a level takes the lower of those in each method unless it says otherwise. That second search mostly began by drawing two metals together as the O between them made way. It had no learned potential, hops or settling, so how fast its form arises is unknown, and charge 0 wasn't started from it. A hop moves an O or H by over 1.5 Å to another site, or changes what an H is bonded to. It keeps any trapped electrons at every minimum and saddle on its way, and in r²SCAN has a barrier back of at least 0.15 eV. Its barrier is r²SCAN's highest saddle over the start, with no zero-point energy or correction for images. Where it has several, those within 0.1 eV of that one were tested too, and some lower ones, as where its prefactor is large. Its rate adds the waiting time over any of them that lengthens the wait by a quarter or more in some method. An untested one may still be the slowest. A rate is along that one way, and counts no time in any minimum but the start. A hop's end may fall further. A single hop may be undone, so these aren't the activation energies of diffusion. Climbing-image nudged elastic bands (NEBs) ran towards the likeliest neighbouring minima. A saddle was sought at each hump, and any that converged was relaxed down both sides, until saddles, or NEBs with no hump, joined the two ends, or a few rounds had run. The lowest hops found are given, with each sort of end in turn. Rates are from harmonic transition-state theory with quantum modes and no thermal expansion, times Skodje and Truhlar's tunnelling factor for a parabolic barrier. A prefactor is one saddle's rate divided by exp(−barrier/kT), so it includes the zero-point energy, which the barrier leaves out. Every method's rate has r²SCAN's prefactor, in which any other mode within 15 cm⁻¹ of zero counts as 15. The modes are the whole cell's, at the lower cutoff. Structures and charges are r²SCAN's. In, Ga and Zn count as bonded to O within 2.65, 2.35 and 2.5 Å, and to H within 2.45, 2.2 and 2.25. A bond to O is broken or made if it passes that by 0.15 Å on both sides. Coordinates are in Å from the O, the vacant site, the H or the middle of two H.", "film's_making": "The film is modelled by 8 cubic, periodic and stoichiometric cells of 180 atoms, with no surface and no hydrogen of their own. A learned potential cooled each from a melt, at 10 K/ps from 1,900 to 700 K, at no pressure. r²SCAN relaxed the cells to zero pressure, though a cube keeps a shear stress of about 1 GPa, and aged them: it put a vacancy (neutral, and +2) or a proton at each O, or a hydride beside each metal atom, relaxed, undid that and relaxed again, and kept any form that was over 0.04 eV lower with no O–O or metal–metal bond. A wider search can still find lower ones. A sputtered or ALD film isn't made so, and its structure may differ.", "known_errors": "At 34 sites r²SCAN's search was repeated with twice the effort and another seed. Of their 50 lowest barriers, 37 stayed within 0.05 eV. The rest moved by a median of 24%, and three several-fold, mostly as the defect began in another form. At the full cutoff and with opposite finite differences, 12 hops' r²SCAN prefactors moved by 0.08 of a decade (root mean square; 20%), but the harmonic approximation itself wasn't tested. Converged again in cells eight times as large, in r²SCAN at the lower cutoff, 61 barriers moved by 0.10 eV (root mean square; 12% of their mean), and most where the defect rearranges the film widely. Nine more had saddles whose filled level lay over r²SCAN's conduction edge or within 0.3 eV of it, and at least four of those ionised. Even with their electrons kept at the defect, the nine fell by 25% on average (17% in HSE06 at those structures), and two by over 75%. At the same structures, 31 r²SCAN barriers differed in VASP by 0.05 eV (root mean square; 6%). Against the RPA at the same structures, 36 barriers of defects with H were on average 12% lower in r²SCAN, and 7 to 8% in HSE06 and DD-PBE0, while HISS's scattered by 12%. For 24 of bare vacancies, the root mean square difference was 5% in HSE06 and DD-PBE0, 10% in r²SCAN and 14% in HISS. ", "lab_check": "We found no measurement of single hops in a film, or of H⁻'s, so only H⁺'s long-range diffusion was tested. For H⁺ in crystalline In₂O₃, HSE06's diffusivity at 450 °C was 6 times the measured one, within our bar of 30 times, but its activation energy was 44% (0.21 eV) too high, which misses our bar of 25%. In amorphous InGaZnO₄, HSE06's diffusivity (a geometric mean of eight cells) was off from four measured ones by a factor of 12 (from the logarithms' root mean square), within the bar of 30, being about 12 times too low at 100 °C and 19 times too high at 400. Its activation energy was 54% (0.44 eV) over the slope through those four, which misses the bar of 25%, and the other methods' were 46 to 68% over. The search was widened after the first comparison, in which HSE06 had a factor of 14 and 61%. The four are from one study, by way of a later paper's figure, of films rich in H whose ratio we took to be 1:1:1, and don't lie on one line: deuterium's slope up to 200 °C is 0.89 eV, and H's from 300 °C is 1.29. In crystalline ZnO, where we set no bar as measured slopes disagree, HSE06's diffusivity at 300 °C was about 85 times two measured ones, which traps may lower. Models of films' anneals and transistors' drift that were built on like calculations have missed their tests against measurements.", "cell": {"atoms": "Ga72 O108", "side_Å": 12.95, "film's_density_g/cm³": 5.26}, "site": "cell 1, site 108, an O that was chosen at random, apart from its cell's others", "charges": [{"charge": "+1", "start": {"hydrogen_is": "a hydroxyl", "hydrogen": [{"nearest_O_Å": 0.977, "next_O_Å": 1.73, "between_those_O_Å": 2.69, "nearest_O's_metals": "Ga at 1.88 Å (4 O), Ga at 2.08 Å (5 O)", "Bader_charge_e": 0.6}]}, "search": "18 relaxations at neighbouring places, 28 NEBs and 27 saddles", "hops": [{"hop": "the proton moves to another O", "saddles_on_the_way": 1, "at_the_highest": "H turns on its O", "H_moves_Å": [3.5], "film's_change": {"furthest_move": "O by 0.70 Å", "move_over_0.5_Å": "2 O and 3 Ga", "bonds_broken": "1 Ga–O", "bonds_made": "3 Ga–O"}, "saddle": {"its_unstable_mode_moves_most": "H", "hydrogen": [{"nearest_O_Å": 0.97, "next_O_Å": 2.07, "between_those_O_Å": 2.6, "nearest_O's_metals": "Ga at 1.85 Å (4 O), Ga at 1.95 Å (5 O)", "Bader_charge_e": 0.61}], "atoms_within_3.5_Å_of_the_moving_H_xyz": "H 0.00 0.00 0.00; O -0.95 -0.01 0.20; O 1.11 0.81 1.55; Ga -1.02 -0.98 1.77; Ga 0.48 1.57 -1.75; O 1.09 -0.09 -2.26; Ga -2.40 0.38 -1.05; O -0.05 -2.54 -1.06; O -1.28 1.31 -2.21; O 0.16 2.84 -0.44; Ga 0.63 2.55 1.32; O -0.02 -2.52 1.71; Ga 0.99 -3.22 0.29; O -2.73 -1.46 -1.49; Ga 0.79 -2.01 -2.70; O -0.99 -0.02 3.32", "imaginary_wavenumber_cm⁻¹": 380}, "end": {"hydrogen_is": "a hydroxyl", "hydrogen": [{"nearest_O_Å": 0.999, "next_O_Å": 1.69, "between_those_O_Å": 2.66, "nearest_O's_metals": "Ga at 1.89 Å (5 O), Ga at 1.97 Å (5 O)", "Bader_charge_e": 0.63}]}, "end_over_the_start_eV": {"r²SCAN": 0.46, "HSE06": 0.54, "DD-PBE0": 0.59, "HISS": 0.67, "HSE06, relaxed": 0.53}, "barrier_eV": {"r²SCAN": 0.79, "HSE06": 0.83, "DD-PBE0": 0.84, "HISS": 0.84, "HSE06, relaxed": 0.83}, "barrier's_range_across_methods": {"eV": 0.05, "percent_of_their_mean": 7}, "zero-point_change_eV": -0.04, "rates": {"100 °C": {"prefactor_THz": 44.0, "log10_of_the_rate_per_second": {"r²SCAN": 3.0, "HSE06": 2.5, "DD-PBE0": 2.3, "HISS": 2.3, "HSE06, relaxed": 2.5}, "range_in_decades": 0.7, "H's_rate_over_D's": 1.5}, "250 °C": {"prefactor_THz": 42.0, "log10_of_the_rate_per_second": {"r²SCAN": 6.1, "HSE06": 5.7, "DD-PBE0": 5.5, "HISS": 5.5, "HSE06, relaxed": 5.7}, "range_in_decades": 0.5, "H's_rate_over_D's": 1.4}, "400 °C": {"prefactor_THz": 41.0, "log10_of_the_rate_per_second": {"r²SCAN": 7.7, "HSE06": 7.4, "DD-PBE0": 7.3, "HISS": 7.3, "HSE06, relaxed": 7.4}, "range_in_decades": 0.4, "H's_rate_over_D's": 1.4}}}, {"hop": "the proton moves to another O", "saddles_on_the_way": 2, "H_moves_Å": [2.62], "film's_change": {"furthest_move": "Ga by 0.88 Å", "move_over_0.5_Å": "1 Ga and 4 O", "bonds_broken": "3 Ga–O", "bonds_made": "4 Ga–O"}, "saddle": {"its_unstable_mode_moves_most": "H", "hydrogen": [{"nearest_O_Å": 1.178, "next_O_Å": 1.3, "between_those_O_Å": 2.4, "nearest_O's_metals": "Ga at 1.87 Å (4 O), Ga at 1.92 Å (5 O)", "Bader_charge_e": 0.59}], "atoms_within_3.5_Å_of_the_moving_H_xyz": "H 0.00 0.00 0.00; O -1.13 -0.30 0.16; O 1.22 0.12 0.43; Ga -0.13 -1.07 1.61; Ga -1.89 1.39 -0.05; Ga 1.94 0.51 -1.28; O -0.41 2.36 0.46; O 0.54 -2.53 0.76; O 0.44 1.62 -2.13; O 1.43 -1.20 -2.04; Ga 0.39 1.87 2.04; O 0.29 0.23 2.89; Ga 1.47 -2.64 -0.83; Ga 0.63 2.99 -0.90; O -2.33 1.47 -1.82; O 2.45 2.35 -0.72; Ga -2.30 -0.22 -2.59", "imaginary_wavenumber_cm⁻¹": 950}, "end": {"hydrogen_is": "a hydroxyl", "hydrogen": [{"nearest_O_Å": 0.969, "next_O_Å": 2.12, "between_those_O_Å": 2.75, "nearest_O's_metals": "Ga at 1.96 Å (6 O), Ga at 2.10 Å (5 O)", "Bader_charge_e": 0.56}]}, "end_over_the_start_eV": {"r²SCAN": 0.49, "HSE06": 0.51, "DD-PBE0": 0.51, "HISS": 0.48}, "barrier_eV": {"r²SCAN": 1.12, "HSE06": 1.17, "DD-PBE0": 1.21, "HISS": 1.25, "HSE06, relaxed": 1.17}, "barrier's_range_across_methods": {"eV": 0.13, "percent_of_their_mean": 11}, "zero-point_change_eV": -0.15, "rates": {"100 °C": {"prefactor_THz": 7500.0, "log10_of_the_rate_per_second": {"r²SCAN": 0.7, "HSE06": 0.1, "DD-PBE0": -0.4, "HISS": -1.0, "HSE06, relaxed": 0.1}, "range_in_decades": 1.8, "H's_rate_over_D's": 4.6}, "250 °C": {"prefactor_THz": 2000.0, "log10_of_the_rate_per_second": {"r²SCAN": 4.5, "HSE06": 4.0, "DD-PBE0": 3.7, "HISS": 3.2, "HSE06, relaxed": 4.0}, "range_in_decades": 1.3, "H's_rate_over_D's": 2.9}, "400 °C": {"prefactor_THz": 1100.0, "log10_of_the_rate_per_second": {"r²SCAN": 6.6, "HSE06": 6.3, "DD-PBE0": 6.0, "HISS": 5.7, "HSE06, relaxed": 6.3}, "range_in_decades": 1.0, "H's_rate_over_D's": 2.3}}, "notes": ["At the end, relaxing in HSE06 led to another structure, with a move of 1.0 Å, so that has no value.", "Its prefactor is unusually large, as the modes are much softer at the saddle. The harmonic rate may be too high, or another of its saddles may limit it."]}, {"hop": "the proton moves to another O", "saddles_on_the_way": 1, "H_moves_Å": [4.01], "film's_change": {"furthest_move": "O by 0.76 Å", "move_over_0.5_Å": "2 O and 1 Ga", "bonds_broken": "2 Ga–O", "bonds_made": "2 Ga–O"}, "saddle": {"its_unstable_mode_moves_most": "H", "hydrogen": [{"nearest_O_Å": 1.035, "next_O_Å": 1.5, "between_those_O_Å": 2.44, "nearest_O's_metals": "Ga at 1.86 Å (4 O), Ga at 1.91 Å (4 O)", "Bader_charge_e": 0.62}], "atoms_within_3.5_Å_of_the_moving_H_xyz": "H 0.00 0.00 0.00; O 0.67 0.76 -0.21; O -0.28 -1.48 0.06; Ga 1.15 -0.28 -1.74; Ga 1.37 0.66 1.51; O -0.60 -0.36 -2.26; Ga -1.73 -1.36 -1.07; O 1.73 -1.10 1.81; Ga -0.08 -2.43 1.58; O -2.93 -0.72 0.30; O 0.26 1.33 2.83", "imaginary_wavenumber_cm⁻¹": 191}, "end": {"hydrogen_is": "a hydroxyl", "hydrogen": [{"nearest_O_Å": 0.968, "next_O_Å": 2.27, "between_those_O_Å": 2.57, "nearest_O's_metals": "Ga at 1.87 Å (4 O), Ga at 2.03 Å (5 O)", "Bader_charge_e": 0.61}]}, "end_over_the_start_eV": {"r²SCAN": 0.46, "HSE06": 0.44, "DD-PBE0": 0.43, "HISS": 0.39, "HSE06, relaxed": 0.44}, "barrier_eV": {"r²SCAN": 1.15, "HSE06": 1.22, "DD-PBE0": 1.27, "HISS": 1.33, "HSE06, relaxed": 1.22}, "barrier's_range_across_methods": {"eV": 0.18, "percent_of_their_mean": 15}, "zero-point_change_eV": -0.07, "rates": {"100 °C": {"prefactor_THz": 250.0, "log10_of_the_rate_per_second": {"r²SCAN": -1.1, "HSE06": -2.1, "DD-PBE0": -2.7, "HISS": -3.6, "HSE06, relaxed": -2.1}, "range_in_decades": 2.5, "H's_rate_over_D's": 1.6}, "250 °C": {"prefactor_THz": 170.0, "log10_of_the_rate_per_second": {"r²SCAN": 3.2, "HSE06": 2.5, "DD-PBE0": 2.0, "HISS": 1.4, "HSE06, relaxed": 2.5}, "range_in_decades": 1.8, "H's_rate_over_D's": 1.5}, "400 °C": {"prefactor_THz": 140.0, "log10_of_the_rate_per_second": {"r²SCAN": 5.6, "HSE06": 5.0, "DD-PBE0": 4.6, "HISS": 4.2, "HSE06, relaxed": 5.0}, "range_in_decades": 1.4, "H's_rate_over_D's": 1.4}}}]}, {"charge": "−1", "start": {"hydrogen_is": "H on metal", "hydrogen": [{"nearest_O_Å": 2.388, "its_metals": "Ga at 1.52 Å (4 O)", "Bader_charge_e": -0.34}]}, "search": "22 relaxations at neighbouring places, 12 NEBs and 18 saddles", "ionising": "It can give electrons to the conduction band, as it becomes a hydroxyl. In r²SCAN the lowest such way found has its top 1.28 eV over the start. That is only an upper bound, and has no rate, since the band lies well over its true edge at this k-point. That way is lower than any hop that was found at this charge, so in r²SCAN it would probably ionise first.", "hops": [{"hop": "H moves among the metals", "saddles_on_the_way": 1, "H_moves_Å": [3.72], "film's_change": {"furthest_move": "O by 0.76 Å", "move_over_0.5_Å": "2 O and 1 Ga", "bonds_broken": "2 Ga–O", "bonds_made": "2 Ga–O"}, "saddle": {"its_unstable_mode_moves_most": "H", "hydrogen": [{"nearest_O_Å": 1.986, "its_metals": "Ga at 1.68 Å (4 O), Ga at 1.69 Å (4 O)", "Bader_charge_e": -0.46}], "atoms_within_3.5_Å_of_the_moving_H_xyz": "H 0.00 0.00 0.00; Ga -0.58 -0.53 1.48; Ga 0.71 -1.22 -0.93; O 0.66 1.87 -0.13; O 0.33 -2.08 0.78; O -2.24 -0.41 0.62; O -0.16 -0.14 -2.39; O 2.42 -0.52 -0.56; Ga 0.14 1.79 -1.90; O -0.59 1.18 2.35; Ga 2.43 1.23 0.19; Ga -2.74 0.50 -0.84; O -1.72 1.84 -1.72; Ga -0.20 2.94 1.17; O 2.19 1.37 2.05; O 0.54 -2.77 -1.90", "imaginary_wavenumber_cm⁻¹": 85}, "end": {"hydrogen_is": "H on metal", "hydrogen": [{"nearest_O_Å": 2.218, "its_metals": "Ga at 1.70 Å (4 O), Ga at 1.74 Å (4 O)", "Bader_charge_e": -0.5}]}, "end_over_the_start_eV": {"r²SCAN": 1.05, "HSE06": 1.04, "DD-PBE0": 1.06, "HISS": 1.18, "HSE06, relaxed": 1.04}, "barrier_eV": {"r²SCAN": 1.53, "HSE06": 1.52, "DD-PBE0": 1.56, "HISS": 1.68, "HSE06, relaxed": 1.52}, "barrier's_range_across_methods": {"eV": 0.16, "percent_of_their_mean": 10}, "zero-point_change_eV": -0.01, "rates": {"100 °C": {"prefactor_THz": 7.4, "log10_of_the_rate_per_second": {"r²SCAN": -7.8, "HSE06": -7.7, "DD-PBE0": -8.2, "HISS": -9.9, "HSE06, relaxed": -7.7}, "range_in_decades": 2.2, "H's_rate_over_D's": 0.9}, "250 °C": {"prefactor_THz": 7.4, "log10_of_the_rate_per_second": {"r²SCAN": -1.9, "HSE06": -1.8, "DD-PBE0": -2.2, "HISS": -3.3, "HSE06, relaxed": -1.8}, "range_in_decades": 1.6, "H's_rate_over_D's": 1.0}, "400 °C": {"prefactor_THz": 7.4, "log10_of_the_rate_per_second": {"r²SCAN": 1.4, "HSE06": 1.5, "DD-PBE0": 1.2, "HISS": 0.3, "HSE06, relaxed": 1.5}, "range_in_decades": 1.2, "H's_rate_over_D's": 1.0}}}, {"hop": "H moves among the metals", "saddles_on_the_way": 1, "H_moves_Å": [3.77], "film's_change": {"furthest_move": "O by 0.64 Å", "move_over_0.5_Å": "3 O", "bonds_broken": "2 Ga–O", "bonds_made": "2 Ga–O"}, "saddle": {"its_unstable_mode_moves_most": "H", "hydrogen": [{"nearest_O_Å": 2.213, "its_metals": "Ga at 1.76 Å (3 O)", "Bader_charge_e": -0.43}], "atoms_within_3.5_Å_of_the_moving_H_xyz": "H 0.00 0.00 0.00; Ga 1.59 -0.15 -0.74; O -1.76 -0.19 -1.32; Ga -1.92 1.15 0.05; O 2.03 0.09 1.04; O 0.88 1.04 -2.07; Ga -1.54 -2.03 -1.19; Ga -0.67 0.31 -2.76; O 0.42 -2.57 1.50; O 0.19 -2.75 -1.22; O 0.69 2.89 0.73; Ga 0.98 2.74 -1.14; Ga 1.82 -1.37 2.19; O -3.02 0.18 1.34; Ga 2.43 1.87 1.49; O 2.87 -1.06 -1.60; O -0.99 3.01 -1.40; O -2.33 -2.56 0.41; O -1.21 0.86 3.16", "imaginary_wavenumber_cm⁻¹": 564}, "end": {"hydrogen_is": "H on metal", "hydrogen": [{"nearest_O_Å": 2.284, "its_metals": "Ga at 1.55 Å (3 O)", "Bader_charge_e": -0.45}]}, "end_over_the_start_eV": {"r²SCAN": 0.15, "HSE06": 0.18, "DD-PBE0": 0.22, "HISS": 0.31}, "barrier_eV": {"r²SCAN": 2.11, "HSE06": 2.19, "DD-PBE0": 2.24, "HISS": 2.4, "HSE06, relaxed": 2.19}, "barrier's_range_across_methods": {"eV": 0.29, "percent_of_their_mean": 13}, "zero-point_change_eV": -0.08, "rates": {"100 °C": {"prefactor_THz": 110.0, "log10_of_the_rate_per_second": {"r²SCAN": -14.4, "HSE06": -15.5, "DD-PBE0": -16.2, "HISS": -18.4, "HSE06, relaxed": -15.5}, "range_in_decades": 3.9, "H's_rate_over_D's": 2.3}, "250 °C": {"prefactor_THz": 57.0, "log10_of_the_rate_per_second": {"r²SCAN": -6.5, "HSE06": -7.3, "DD-PBE0": -7.8, "HISS": -9.4, "HSE06, relaxed": -7.3}, "range_in_decades": 2.8, "H's_rate_over_D's": 1.8}, "400 °C": {"prefactor_THz": 42.0, "log10_of_the_rate_per_second": {"r²SCAN": -2.2, "HSE06": -2.8, "DD-PBE0": -3.1, "HISS": -4.3, "HSE06, relaxed": -2.8}, "range_in_decades": 2.2, "H's_rate_over_D's": 1.6}}, "notes": ["At the end, relaxing in HSE06 led to another structure, with a move of 0.7 Å, so that has no value."]}]}], "note_on_the_runs": "A run of rough relaxations has up to four, with the time of all and the steps of the longest.", "run_times": ["rough r²SCAN relaxations of a search, in our DFT code, 11 runs (181 atoms): 14 to 36 s each on one H200.", "rough r²SCAN bands, with their saddles and descents, in our DFT code, 40 runs (181 atoms): 10 to 97 s each on one H200.", "r²SCAN saddle search and single point, in our DFT code, 6 runs (181 atoms): 12 to 18 s each on one H200.", "single points in HSE06, DD-PBE0, HISS, with the search for lower states, in our DFT code, 10 runs (181 atoms): 36 to 70 s each on one H200.", "HSE06 saddle search and single point, in our DFT code, 5 runs (181 atoms): 24 to 39 s each on one H200.", "r²SCAN relaxation and single point, in our DFT code, 5 runs (181 atoms): 12 to 21 s each on one H200.", "HSE06 relaxation and single point, in our DFT code, 5 runs (181 atoms): 20 to 26 s each on one H200.", "the whole cell's rough r²SCAN force constants, by finite differences, in our DFT code, 7 runs (181 atoms): 171 to 245 s each on one H200."]}